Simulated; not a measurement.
{"formula": "MgMn3Ru3As4", "space_group": "P-6m2", "property": "magnetocrystalline anisotropy and orbital moments", "method": {"name": "r²SCAN with spin–orbit coupling, in the projected form, by second variation, summed by tetrahedra, without the spins' canting", "program": "dft", "known_error": "On 20 ferromagnetic metals in our tests, given their measured structures and orders, it had the measured easy direction for 16 and the anisotropy constant within a factor of two for 10, but another order can reverse its sign. r²SCAN has no unique form for spins that can tilt. On 60 random magnets with small cells, in the DFT code but with smearing, older PAW data and coarser k-meshes, the spin–orbit part in its multicollinear form, which we trust less, differed from the projected form's by a median of 21%, and had the other sign for 6."}, "notes": ["The anisotropy field is 2K/M, the magnetic hardness is √(K/μ₀M²), and the bound on the energy product is for a coercivity as large as that field.", "The anisotropy is for 0 K, and includes the dipolar energy. We haven't tested the orbital moments against measurements.", "An element's sites are numbered as they come in the structure.", "The remaining notes are on the crystal's structure and ground state.", "r²SCAN can give a metal moments that are too large, or that the real one lacks, and can choose the wrong order."], "structure": {"cell": {"a": 7.388, "c": 3.571}, "sites": [["Mg", "1a", 0, 0, 0], ["Mn", "3j", 0.5408, 0.4592, 0], ["Ru", "3k", 0.2012, 0.7988, 0.5], ["As", "1c", "1/3", "2/3", 0], ["As", "3k", 0.8245, 0.1755, 0.5]], "relaxed_in": "r²SCAN", "starting_structure": "a calculated one from the Open Quantum Materials Database"}, "values": {"anisotropy_constant_MJ_per_m3": 0.76, "anisotropy_energy_meV_per_magnetic_atom": 0.27, "easy_axis": "c", "direction_is_clear_of_the_k_point_error": true, "anisotropy_field_T": 2.9, "magnetic_hardness_parameter": 1.48, "bound_on_the_energy_product_kJ_per_m3": 87, "spin_magnetisation_T": 0.66, "orbital_moments_μB": {"spins along c": {"Mn": 0.025, "Ru": 0.016, "As1": -0.001, "As2": 0.006}, "spins along a": {"Mn": 0.02, "Ru": 0.013, "As1": 0.003, "As2": 0.004}}}, "ground_state": {"method": "r²SCAN", "program": "dft", "energy_above_hull_meV_per_atom": 59, "magnetic_order": "ferromagnetic"}, "notes_on_the_results": {"notes": ["Spin–orbit coupling is added to the collinear state by second variation. In r²SCAN the spin moments within atomic spheres are Mn 3.52, Ru −0.16, As1 −0.03, As2 −0.14 μB.", "The easy axis is c. Spins at right angles to it, along a, cost 0.268 meV per magnetic atom more, so K = 0.76 MJ/m³, to within about 0.03 from the k-points and how they are summed.", "In meV per magnetic atom, the energy along a less that along c is made of +0.254 from spin–orbit coupling in second variation with smearing, +0.014 from removing the smearing and +0.000 from the dipolar fields between the atoms (without a sample's shape). Half the change in each element's spin–orbit energy is Mg +0.000, Mn +0.023, Ru +0.152, As +0.063. That splits what two elements cause together equally between them, and would add up to the first part if second order were exact.", "Orbital moments are means over a site's atoms, projected on orthogonalised (Löwdin) atomic orbitals, in second variation, and positive where parallel to the atom's spin.", "The dipolar part is summed over the spin density of the run without spin–orbit coupling. It leaves out each atom's field on itself, taking an atom to be all the points that lie nearest to it. With touching spheres as the atoms, it would be +0.002 meV per magnetic atom, in place of +0.000.", "In its projected form, r²SCAN sees the spin density only along the direction that is being tested, so a tilt of the spins away from that direction has no exchange field. Symmetry lets the spins cant when they lie along some of these directions. The projected form leaves out the energy of that canting, which can exceed the whole anisotropy, and reverse its sign.", "The finest k-mesh has 7,425 points. The directions' energies are summed on it by tetrahedra, which have no smearing but converge more slowly with the k-mesh. The density, the spin and orbital moments and the elements' shares have a Gaussian smearing of 0.1 eV. The PAW data and the cutoff, of 528 eV, are the defaults of the DFT code."]}, "run_times": {"this_property": ["r²SCAN single point (11 atoms, 275 k-points, spin-polarised): 28 s on 4 vCPUs (Intel Xeon).", "NumPy and SciPy, dipolar sum over the spin density: 6 s on 4 vCPUs (Intel Xeon).", "r²SCAN single point with force-theorem magnetic anisotropy, continued from the converged state, 2 runs (11 atoms, 275 k-points, spin-polarised): 4.7 min (2,200-point k-mesh for the non-self-consistent bands) and 8.9 min (7,425-point k-mesh for the non-self-consistent bands) on 4 vCPUs (Intel Xeon).", "Together these used 57 vCPU-minutes."]}}